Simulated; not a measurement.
{"formula": "KSnO(PO4)", "space_group": "Pna2_1", "property": "point defect", "of": {"defect": "Ba on K's site", "site": ["K", "4a", 0.1271, 0.7757, 0.2575]}, "method": {"name": "r²SCAN supercell at one k-point, searched from several starting structures in PBEsol, corrected for its size, and set against HSE06's band edges", "program": "VASP 6.6.1, with our DFT code for the band edges and the permittivity, and pydefect 0.10.1 for the correction"}, "notes": ["Charges from +1 to −1 were calculated, in a supercell of 128 atoms whose images lie 12.6 Å apart. There, at one mean-value k-point, away from Γ, VASP relaxed twelve defect structures with PBEsol, and then, with r²SCAN, the best at each charge that the defect held. A relaxation stops, often at its first step in the second functional, once it is predicted to gain under 4 meV more in the first or 8 meV in the second, and that gain is counted. One that runs out of steps may have up to 50 meV left. The size correction (after Kumagai and Oba) uses a static permittivity of 6.8 to 8.5 by axis. Of two sites it is on the one that is lowest at a charge of +1, by 0.02 eV in PBEsol. Its other charges were started only there, and on another site its levels may differ.", "The remaining notes are on the crystal's structure and ground state.", "The gap in r²SCAN is typically 20 to 30% too narrow, by our tests."], "caution": "Some of these results are doubtful; see the notes after them.", "structure": {"cell": {"a": 13.192, "b": 6.553, "c": 10.789}, "sites": [["K", "4a", 0.1099, 0.1955, 0], ["K", "4a", 0.1271, 0.7757, 0.2575], ["Sn", "4a", 0.1271, 0.4978, 0.5536], ["Sn", "4a", 0.2482, 0.7548, 0.8029], ["P", "4a", 0.0009, 0.6575, 0.8035], ["P", "4a", 0.1762, 0.0012, 0.5508], ["O", "4a", 0.0133, 0.4884, 0.4151], ["O", "4a", 0.0135, 0.5212, 0.6868], ["O", "4a", 0.0923, 0.206, 0.2823], ["O", "4a", 0.0924, 0.7971, 0.8254], ["O", "4a", 0.1059, 0.8164, 0.529], ["O", "4a", 0.1073, 0.1859, 0.5739], ["O", "4a", 0.2282, 0.4847, 0.4168], ["O", "4a", 0.2357, 0.5352, 0.6781], ["O", "4a", 0.245, 0.0276, 0.4364], ["O", "4a", 0.2495, 0.9685, 0.6598]], "relaxed_in": "r²SCAN", "starting_structure": "a calculated one from the Materials Project"}, "values": {"host_band_gap_eV": 5.18, "stable_charges": [1, 0], "further_charges_may_be_stable": true, "transition_levels": [{"charges": "+1/0", "above_valence_band_eV": null, "below_conduction_band_eV": null}], "formation_energy_with_fermi_level_at_valence_band_top_eV": {"+1": -2.79, "0": null, "-1": 6.65}, "formation_energy_with_fermi_level_in_mid_gap_eV": -0.2, "growth_for_these_energies": {"favours_the_defect": "most", "chemical_potentials_from_elements_at_0_K_eV": {"Ba": -4.97, "K": -2.33}, "in_equilibrium_with": ["solid SnO₂ from the Materials Project", "solid Ba₃(PO₄)₂ from the Materials Project", "solid BaSn(PO₄)₂ from the Materials Project", "solid KSn₄(PO₄)₃ from the Materials Project"]}, "unpaired_electrons": {"+1": 0, "0": 1}}, "ground_state": {"method": "r²SCAN", "program": "our DFT code", "energy_above_hull_meV_per_atom": 0, "magnetic_order": "none"}, "notes_on_the_results": {"notes": ["Aligned by the mean electrostatic potential, HSE06's valence-band top lies 0.84 eV below r²SCAN's, and its conduction-band bottom 0.28 eV above r²SCAN's, whose gap is 4.07 eV with the supercell's settings. These values leave out spin–orbit coupling, which hardly changes the ground state's gap. Unless it is said below, a deep level stays put while those edges move, so its depth changes by that edge's shift.", "It isn't known whether the defect can turn negative.", "At a charge of +1, it has 8 O at 2.61 to 2.97 Å, where K had 8 O at 2.63 to 2.98 Å. At a charge of 0 the defect has the localised electron. 45% of its orbital is on one Sn, with 38% in all on five O nearby. The Sn's 6 bonds to O, of 1.98 to 2.15 Å, lengthen by between 0.05 and 0.32 Å.", "At a charge of −1 it or the atoms near it can rearrange, but the best such structure that was found misses being stable by 0.07 eV where it comes nearest: it has 8 O at 2.62 to 3.09 Å, where K had 8 O at 2.63 to 2.98 Å, and one K atom has moved 1.0 Å away from the defect's site.", "The following capture's numbers are only for information, and aren't settled, since the energy of one of its two charges isn't. At a charge of 0 the defect can capture a hole from the valence-band top, which frees 4.19 eV. The atoms then move, by 3.9 amu^½ Å in mass-weighted distance, and give 1.71 eV to phonons, so the emission peaks at 2.48 eV. Of that relaxation, 0.36 eV is the correction for the cell's size, mostly for the ions' polarisation beyond it. The motion and its forces are only those within the cell. By the forces that set off that motion, the phonons' mean energy is 71 meV, and so the Huang–Rhys factor is 24. That makes the band 0.82 eV wide at half its height in the cold, and 0.87 eV at 300 K. The two states' parabolas cross 0.90 eV up, which is the classical barrier to capture without light. Any error in HSE06's gap passes into these energies.", "At a charge of −1 the extra electrons spread widely from each of the search's usual starting structures that settled in PBEsol, whose conduction band lies too low. So four distorted starting structures were relaxed again at a k-point where that band lies 0.58 eV higher. The lowest structure that kept those electrons localised was relaxed in r²SCAN at the usual k-point, and kept them there too.", "At a charge of 0 the electron is loosely trapped. In our tests such ones came out up to 1.1 eV deeper than in HSE06, so that charge's energy and levels aren't settled.", "These numbers aren't settled, and are only for information. With the Fermi level at the valence-band top, the formation energy came out at 1.39 eV at a charge of 0. A localised carrier's energy is from an orbital of the distorted cell without it, and moves with its band edge from r²SCAN to HSE06. Counted from the valence-band top, the runs put the level (+1/0) at 4.19 eV.", "O₂ is taken as no richer than at 1000 K and 1 bar, and all else is at 0 K. With the Fermi level less than 2.79 eV above the valence-band top its energy is below zero, so it would form until it had pushed the Fermi level back.", "Only the nearest neighbours are listed, so longer bonds may be left out. HSE06 often makes so wide a gap too narrow, by a few tenths of an eV or, in the widest, by over 2 eV, so levels may lie further from one edge or both than is given, and one just inside the true gap may be missed. The edges' error also passes into the formation energies of charged states, and of those with a shallow or localised carrier."], "on_the_method": {"known_error": "Twenty donors' levels were 0.15 eV from measured ones on average, but the seven deeper than 0.1 eV were 0.4 off and the worst 1.4; formation energies were 0.5 eV off for Schottky and Frenkel pairs, nearly all in halides, and a like calculation of neutral oxygen vacancies was 0.8 eV off."}}, "run_times": {"this_property": ["Our DFT code, r²SCAN single point (64 atoms, 12 k-points): 13 s on 16 vCPUs (Intel Xeon).", "Our DFT code, HSE06 single point (64 atoms, 8 k-points): 2.7 min on 32 vCPUs (Intel Xeon).", "Our DFT code, r²SCAN single point with band energies (64 atoms, 45 k-points, bands at 4 k-points): 51 s on 16 vCPUs (Intel Xeon).", "Our DFT code, r²SCAN DFPT Γ-point phonons, permittivity and Born charges with their ground state (64 atoms, 12 k-points, further k-points of its own for the field's response): 6.8 min on 16 vCPUs (AMD EPYC).", "pydefect, finite-size charge corrections, 20 runs: 2 to 6 s each on 4 vCPUs, summing to 62 s.", "Its runs, timed or not, include those on the perfect crystal, and any on an element, but not those behind its hull of competing phases."]}}